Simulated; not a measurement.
{"molecule": "Zr(OEt)3", "what": "How triethoxozirconium ionises, takes up an electron and breaks into ions, in the gas", "formula": "C6H15O3Zr", "ligands": {"OEt": "ethoxo"}, "about": "Each species is calculated as one molecule in vacuum, in its lowest form found. Molecules are chosen to fill series, and some have never been made.", "series": ["The ions of M(OEt)3, in the gas", "The ions of ZrX3, in the gas", "The ions of ZrCl₃₋ₙ(OEt)ₙ, in the gas", "The ions of Zr(OEt)ₙ, in the gas", "Ions by the loss of OEt from M(OEt)3, in the gas", "Ions by the loss of X from ZrX3, in the gas", "Ions by the loss of OEt from Zr(OEt)ₙ, in the gas"], "method": {"program": "PySCF 2.15.1, with density fitting. Our own code converges most of its orbitals, by direct minimisation, moves the atoms, and does some of its sums in a faster order.", "structures": "Relaxed in ωB97X-D3(BJ) and def2-TZVP (def2-SVP on C and H past 12 atoms), with core potentials beyond Kr, and with diffuse s and p functions for an anion. Differences of its forces gave the harmonic vibrations. Hirshfeld's charges and spins rest on spherical, spin-restricted Hartree–Fock atoms in their ground configurations, with fractional fillings.", "search": "A neutral's shapes, conformers and spins were searched with the learned potential OrbMol-v2, and then with DFT. Each ion was relaxed in its likely spins, first in def2-SVP, from the neutral's structure, from forms that the potential proposed and, with up to 8 atoms, from stretched and bent ones. It's the lowest form that any start reached, even if its bonds changed. Other isomers weren't searched for, and may lie lower.", "energies": "Differences of single points on those structures, with all electrons and scalar relativity (X2C), in x2c-TZVPPall with diffuse s, p and d functions (on H, x2c-TZVPall with a diffuse s). Each electronic state is the lowest found in ωB97X-D3(BJ), and the other methods start from it. Open shells are unrestricted, and so is a singlet where that was found to lower it. The main method is ωB97M-V, whose VV10 term is added after convergence, and B2GP-PLYP is a double hybrid. Each species has the spin that is lowest in ωB97M-V, unless all three other functionals put another lower. PBE0, and r²SCAN more so, tend to spread a hole or an extra electron too widely, which makes such ions too stable. An anion counts only if it holds its electron, in ωB97M-V and at its own structure, since the energy of one that doesn't depends on the basis.", "shared_terms": "Every method's value includes the same spin–orbit shift, from two-component X2C with Boettger's screening, in a split-valence basis, with 30% exact and 70% non-collinear Slater exchange, whose spin part is scaled where a transition metal's spin would otherwise change. In tests that scaling itself lowered a state by up to 0.14 eV (2% of an ionisation energy), and which states had it isn't recorded. The shift can also miss much of a degenerate level's lowering, which matters most in small radicals of heavy metals. Adiabatic values and thresholds are for 0 K, with the same unscaled zero-point energies. Vertical ones have none. An affinity is positive where the anion lies below the neutral.", "neutrals_whose_search_was_refined_in_PBE0-D3(BJ)_in_dft": ["Zr(OEt)3", "OEt"]}, "checks_against_measurements": ["On 24 measured vertical ionisation energies of transition metals' compounds (d⁰ and d¹⁰ halides and oxides, metallocenes and two carbonyls), ωB97M-V is off by a mean of 0.22 eV (2.3%), which passes the limit of 5% that was set beforehand, as do its trends. It had no case like this one, so this counts as unchecked.", "On 23 measured adiabatic ionisation energies of transition metals' compounds (small oxides, carbonyls, Cp compounds and three monofluorides), ωB97M-V is off by a mean of 0.22 eV (2.9%), which passes the limit of 5% that was set beforehand, as do its trends. It had no case like this one, so this counts as unchecked.", "On 36 measured adiabatic electron affinities of transition metals' compounds (mostly oxides and carbonyls, with only two halides), ωB97M-V is off by a mean of 0.20 eV (9.8%), which passes the limit of 12% that was set beforehand, as do its trends. It had no case like this one, so this counts as unchecked.", "On 14 measured vertical detachment energies (two thirds of them of metal halides' closed-shell anions), ωB97M-V is off by a mean of 0.13 eV (2.7%), but that is too few to judge. It gave no value for 1 more. Its mean signed error is -2.0%, and its largest is 0.22 eV. Its differences between related molecules are 17% off, and 5 of the 5 that are clearly not zero have the right sign. The other methods' mean errors are PBE0-D3(BJ) 11.1% on 14, r²SCAN-D4 15.0% on 14, B2GP-PLYP-D3(BJ) 5.4% on 14, CCSD(T) 1.2% on 14.", "On 16 measured thresholds of dissociative ionisation (of halomethanes, three hydrides and three carbonyls), ωB97M-V is off by a mean of 0.25 eV (2.1%), which passes the limit of 3% that was set beforehand, as do its trends. It had no case like this one, so this counts as unchecked.", "Vertical affinities and the other thresholds have no check of their own."], "check_of_the_search": "120 of these molecules, of up to 25 atoms, were drawn at random and calculated again from other starts, with twice the search. Of 63 main-group ones, 59 kept their ionisation energies and adiabatic affinity within 0.05 eV (about 0.5% of an ionisation energy), and in 1 a value changed by over 0.2 eV or only one search found the ion. Of 57 with a transition metal, 54 kept their ionisation energies and adiabatic affinity within 0.05 eV (about 0.5% of an ionisation energy), and in none a value changed by over 0.2 eV or only one search found the ion.", "check_in_a_second_code": "Psi4 1.11 repeated ωB97M-V's single points for 56 small molecules drawn at random, from its own first guess and with no search for the electronic state. Of 99 adiabatic ionisation energies and affinities, 88 agree within 0.02 eV (about 0.2% of an ionisation energy, or 1% of an affinity), and 9 differ by over 0.1 eV. In 8 of those Psi4's total energies are the higher, as they would be if it stopped in a higher state. The median difference is 0.3 meV. ", "doubts": ["Some of these results are doubtful; see the notes after them."], "ionisation": {"vertical_ionisation_energy": {"eV": {"ωB97M-V": 5.96, "PBE0-D3(BJ)": 5.97, "r²SCAN-D4": 5.97, "B2GP-PLYP-D3(BJ)": 5.9}, "agreement": "They agree on its sign, and span 0.07 eV (1% of ωB97M-V's).", "of_which_eV": {"spin–orbit": 0.0}}, "adiabatic_ionisation_energy": {"eV": {"ωB97M-V": 5.74, "PBE0-D3(BJ)": 5.72, "r²SCAN-D4": 5.72, "B2GP-PLYP-D3(BJ)": 5.67}, "agreement": "They agree on its sign, and span 0.07 eV (1% of ωB97M-V's).", "of_which_eV": {"zero-point": 0.05, "spin–orbit": 0.0}}, "the_ion's_relaxation_from_the_neutral's_structure_in_ωB97M-V_eV": -0.28, "the_orbital_that_is_emptied_in_ωB97M-V": {"percent_on": {"Zr 4d": 62, "Zr 5s": 35}, "rms_radius_Å": 1.7, "without_that_electron_it_is_a": "singlet"}}, "attachment": {"vertical_electron_affinity": {"eV": {"ωB97M-V": 0.18, "PBE0-D3(BJ)": 0.14, "r²SCAN-D4": 0.11, "B2GP-PLYP-D3(BJ)": 0.25}, "agreement": "They agree on its sign, and span 0.14 eV (78% of ωB97M-V's).", "of_which_eV": {"spin–orbit": 0.0}}, "adiabatic_electron_affinity": {"eV": {"ωB97M-V": 0.26, "PBE0-D3(BJ)": 0.2, "r²SCAN-D4": 0.18, "B2GP-PLYP-D3(BJ)": 0.3}, "agreement": "They agree on its sign, and span 0.12 eV (46% of ωB97M-V's).", "of_which_eV": {"zero-point": 0.05, "spin–orbit": 0.0}}, "anion's_vertical_detachment_energy": {"eV": {"ωB97M-V": 0.27, "PBE0-D3(BJ)": 0.22, "r²SCAN-D4": 0.19, "B2GP-PLYP-D3(BJ)": 0.32}, "agreement": "They agree on its sign, and span 0.13 eV (48% of ωB97M-V's).", "of_which_eV": {"spin–orbit": 0.0}}, "the_ion's_relaxation_from_the_neutral's_structure_in_ωB97M-V_eV": -0.03, "the_extra_electron's_orbital_in_the_relaxed_anion_in_ωB97M-V": {"percent_on": {"Zr 4d": 48, "Zr 5s": 44, "beyond the free atoms' filled and partly filled shells": 6}, "rms_radius_Å": 2.5, "without_that_electron_it_is_a": "doublet"}}, "breaking": {"a_threshold_is": "The least energy that an electron has to bring, for two parts at rest in their lowest forms. An ion can appear later than that, since no barrier or rate of breaking is calculated, and attachment happens only at the molecule's resonances, which aren't calculated either. A negative threshold means that the step gives out energy. To break a bond into neutrals or an ion pair, an electron usually has to excite the molecule first, which can take several eV more than the energy given. Only the breaks that are listed were calculated, and another, such as one within a ligand or the loss of H2 or HX, may need less.", "breaks": [{"parts": [{"species": "Zr(OEt)2", "name": "diethoxozirconium", "spins": {"Zr(OEt)2": "singlet", "Zr(OEt)2⁺": "doublet", "Zr(OEt)2⁻": "doublet"}, "in_ωB97M-V_eV": {"adiabatic ionisation energy": 5.67, "adiabatic electron affinity": 0.63}}, {"species": "OEt", "name": "ethoxyl radical", "spins": {"OEt": "doublet", "OEt⁺": "singlet", "OEt⁻": "singlet"}, "in_ωB97M-V_eV": {"adiabatic ionisation energy, to OEt⁺ (rearranged)": 6.28, "adiabatic electron affinity": 1.55}, "notes": ["OEt⁺ has 1 stretched or broken C–H bond (1.89 Å) and 1 new O–H contact at a bonding distance (0.98 Å).", "In the search's def2-SVP, the lowest form with the neutral's bonds is a triplet 3.9 eV higher, which may not be a minimum."]}], "thresholds": [{"bond dissociation energy at 0 K": "Zr(OEt)3 → Zr(OEt)2 + OEt", "eV": {"ωB97M-V": 5.08, "PBE0-D3(BJ)": 5.02, "r²SCAN-D4": 5.03, "B2GP-PLYP-D3(BJ)": 5.29}, "agreement": "They agree on its sign, and span 0.27 eV (5% of ωB97M-V's).", "of_which_eV": {"zero-point": -0.14, "spin–orbit": -0.02}}, {"dissociative ionisation": "e⁻ + Zr(OEt)3 → Zr(OEt)2⁺ + OEt + 2 e⁻", "eV": {"ωB97M-V": 10.75, "PBE0-D3(BJ)": 10.58, "r²SCAN-D4": 10.56, "B2GP-PLYP-D3(BJ)": 10.83}, "agreement": "They agree on its sign, and span 0.27 eV (3% of ωB97M-V's).", "of_which_eV": {"zero-point": -0.11, "spin–orbit": 0.0}, "dissociation_energy_of_Zr(OEt)3⁺_into_these_in_ωB97M-V_eV": 5.01}, {"dissociative ionisation": "e⁻ + Zr(OEt)3 → Zr(OEt)2 + OEt⁺ (rearranged) + 2 e⁻", "eV": {"ωB97M-V": 11.36, "PBE0-D3(BJ)": 11.43, "r²SCAN-D4": 11.47, "B2GP-PLYP-D3(BJ)": 11.57}, "agreement": "They agree on its sign, and span 0.21 eV (2% of ωB97M-V's).", "of_which_eV": {"zero-point": -0.02, "spin–orbit": -0.02}, "dissociation_energy_of_Zr(OEt)3⁺_into_these_in_ωB97M-V_eV": 5.62}, {"dissociative attachment": "e⁻ + Zr(OEt)3 → Zr(OEt)2⁻ + OEt", "eV": {"ωB97M-V": 4.45, "PBE0-D3(BJ)": 4.47, "r²SCAN-D4": 4.49, "B2GP-PLYP-D3(BJ)": 4.64}, "agreement": "They agree on its sign, and span 0.19 eV (4% of ωB97M-V's).", "of_which_eV": {"zero-point": -0.19, "spin–orbit": -0.01}, "dissociation_energy_of_Zr(OEt)3⁻_into_these_in_ωB97M-V_eV": 4.71}, {"dissociative attachment": "e⁻ + Zr(OEt)3 → Zr(OEt)2 + OEt⁻", "eV": {"ωB97M-V": 3.53, "PBE0-D3(BJ)": 3.56, "r²SCAN-D4": 3.53, "B2GP-PLYP-D3(BJ)": 3.68}, "agreement": "They agree on its sign, and span 0.15 eV (4% of ωB97M-V's).", "of_which_eV": {"zero-point": -0.13, "spin–orbit": -0.02}, "dissociation_energy_of_Zr(OEt)3⁻_into_these_in_ωB97M-V_eV": 3.79}, {"ion pair": "e⁻ + Zr(OEt)3 → Zr(OEt)2⁺ + OEt⁻ + e⁻", "eV": {"ωB97M-V": 9.2, "PBE0-D3(BJ)": 9.12, "r²SCAN-D4": 9.06, "B2GP-PLYP-D3(BJ)": 9.22}, "agreement": "They agree on its sign, and span 0.16 eV (2% of ωB97M-V's).", "of_which_eV": {"zero-point": -0.11, "spin–orbit": 0.0}}]}], "notes": ["In ωB97M-V the lowest dissociative ionisation here is e⁻ + Zr(OEt)3 → Zr(OEt)2⁺ + OEt + 2 e⁻, at 10.75 eV. It's the lowest in the other methods too.", "In ωB97M-V the lowest dissociative attachment here is e⁻ + Zr(OEt)3 → Zr(OEt)2 + OEt⁻, at 3.53 eV. It's the lowest in the other methods too."]}, "structures": [{"species": "Zr(OEt)3", "spin": "doublet", "⟨S²⟩_in_ωB97M-V": 0.75, "in_ωB97X-D3(BJ)": {"parts": [{"part": "Zr", "count": 1, "Hirshfeld_charge_e": 0.64, "Hirshfeld_spin": 0.95}, {"part": "OEt", "count": 3, "distances_Å": {"Zr–O": 1.931}, "Hirshfeld_charge_e": -0.21, "Hirshfeld_spin": 0.02}], "angles_degrees": {"O–Zr–O": [119, 120]}, "zero_point_energy_eV": 5.734, "atoms_Å": "Zr 0.000 0.000 0.000; C 2.229 -0.519 -3.364; C 1.616 -1.571 -2.450; O 0.917 -0.981 -1.388; H 1.444 0.128 -3.788; H 2.776 -0.992 -4.195; H 2.932 0.117 -2.803; H 0.924 -2.216 -3.023; H 2.406 -2.227 -2.042; C -2.005 -0.442 3.518; C -1.626 -1.500 2.492; O -0.935 -0.942 1.407; H -2.653 0.323 3.062; H -1.104 0.057 3.909; H -2.546 -0.895 4.365; H -0.993 -2.275 2.962; H -2.533 -2.009 2.117; C 0.905 3.596 -1.550; C 0.178 3.309 -0.244; O 0.035 1.931 -0.030; H 0.348 3.174 -2.402; H 1.014 4.681 -1.709; H 1.910 3.144 -1.539; H 0.732 3.749 0.605; H -0.823 3.778 -0.254"}}, {"species": "Zr(OEt)3⁺", "spin": "singlet", "starts_relaxed": {"by the learned potential": 40, "by DFT": 3}, "in_ωB97X-D3(BJ)": {"parts": [{"part": "Zr", "count": 1, "Hirshfeld_charge_e": 1.17}, {"part": "OEt", "count": 3, "distances_Å": {"Zr–O": 1.871}, "Hirshfeld_charge_e": -0.06}], "angles_degrees": {"O–Zr–O": [111, 112]}, "zero_point_energy_eV": 5.787, "atoms_Å": "Zr 0.000 0.000 0.000; C 3.247 -2.136 0.439; C 2.356 -1.654 1.566; O 1.303 -0.827 1.058; H 4.056 -2.764 0.843; H 3.706 -1.287 -0.091; H 2.676 -2.743 -0.282; H 1.889 -2.494 2.103; H 2.919 -1.050 2.295; C 1.680 -0.762 -3.420; C 1.289 0.624 -2.946; O 0.699 0.557 -1.643; H 2.133 -0.701 -4.421; H 0.798 -1.418 -3.485; H 2.417 -1.216 -2.740; H 0.551 1.088 -3.619; H 2.163 1.290 -2.878; C -2.059 -2.625 -2.025; C -2.429 -2.098 -0.653; O -1.502 -1.092 -0.232; H -1.060 -3.089 -2.013; H -2.070 -1.816 -2.773; H -2.784 -3.391 -2.341; H -2.420 -2.897 0.105; H -3.429 -1.637 -0.654"}}, {"species": "Zr(OEt)3⁻", "spin": "singlet", "spins_relaxed": ["singlet", "triplet"], "starts_relaxed": {"by the learned potential": 72, "by DFT": 6}, "in_ωB97X-D3(BJ)": {"parts": [{"part": "Zr", "count": 1, "Hirshfeld_charge_e": 0.11}, {"part": "OEt", "count": 3, "distances_Å": {"Zr–O": 1.958}, "Hirshfeld_charge_e": -0.37}], "angles_degrees": {"O–Zr–O": [119, 121]}, "zero_point_energy_eV": 5.68, "atoms_Å": "Zr 0.000 0.000 0.000; C 2.143 -0.333 -3.415; C 1.598 -1.456 -2.535; O 0.909 -0.965 -1.441; H 1.316 0.299 -3.778; H 2.690 -0.736 -4.286; H 2.826 0.307 -2.833; H 0.932 -2.106 -3.142; H 2.440 -2.096 -2.197; C -2.100 -0.401 3.468; C -1.586 -1.493 2.531; O -0.916 -0.968 1.442; H -2.791 0.267 2.928; H -1.260 0.209 3.837; H -2.631 -0.835 4.335; H -0.915 -2.172 3.099; H -2.442 -2.112 2.189; C 1.022 3.481 -1.609; C 0.225 3.295 -0.319; O 0.028 1.959 -0.022; H 0.490 3.012 -2.453; H 1.174 4.552 -1.836; H 2.007 2.994 -1.520; H 0.762 3.793 0.516; H -0.753 3.811 -0.417"}}], "notes_on_the_results": {"doubts": ["The methods disagree on the spin of Zr(OEt)2: the triplet is lower in r²SCAN-D4, by up to 0.03 eV. The relaxed Zr(OEt)2 is taken as the singlet in every method.", "In ωB97M-V, Zr(OEt)2 is a mixture of spins (⟨S²⟩ is 0.48, against 0.00 for a pure singlet), and no energy is corrected for that.", "OEt keeps 1 imaginary mode, of up to 64i cm⁻¹, which pushing the atoms that way didn't remove."]}, "run_times": ["ωB97X-D3(BJ) relaxations of a neutral species, with its vibrations, and its single points in four functionals and with spin–orbit coupling, and its ions at that structure, its Hartree–Fock orbitals and its dipole in small fields, in PySCF (25 atoms): 8,661 s on 16 vCPUs (Intel Xeon).", "search over the ions' shapes, conformers and spins, with the learned potential OrbMol-v2, 3 runs (8 to 25 atoms): 68 to 212 s each on 4 vCPUs (AMD EPYC, Intel Xeon).", "ωB97X-D3(BJ) relaxations of a cation, with its vibrations, and its single points in four functionals and with spin–orbit coupling, in PySCF (25 atoms): 1,503 s on 16 vCPUs (AMD EPYC).", "ωB97X-D3(BJ) relaxations of an anion, with its vibrations, and its single points in four functionals and with spin–orbit coupling, in PySCF (25 atoms): 2,673 s on 16 vCPUs (AMD EPYC).", "search over shapes, conformers and spins, with the learned potential OrbMol-v2 (17 atoms): 88 s on 4 vCPUs (AMD EPYC).", "ωB97X-D3(BJ) relaxations of a neutral species, with its vibrations, and its single points in four functionals and with spin–orbit coupling, and its ions at that structure, its Hartree–Fock orbitals and its dipole in small fields, in PySCF (17 atoms): 1,505 s on 8 vCPUs (AMD EPYC).", "ωB97X-D3(BJ) relaxations of a cation, with its vibrations, and its single points in four functionals and with spin–orbit coupling, in PySCF (17 atoms): 991 s on 8 vCPUs (AMD EPYC).", "ωB97X-D3(BJ) relaxations of an anion, with its vibrations, and its single points in four functionals and with spin–orbit coupling, in PySCF (17 atoms): 1,713 s on 8 vCPUs (AMD EPYC).", "ωB97X-D3(BJ) relaxations of a neutral species, with its vibrations, and its single points in four functionals and with spin–orbit coupling, and its ions at that structure, its Hartree–Fock orbitals and its dipole in small fields, in PySCF (8 atoms): 363 s on 4 vCPUs (AMD EPYC).", "ωB97X-D3(BJ) relaxations of a cation, with its vibrations, and its single points in four functionals and with spin–orbit coupling, in PySCF (8 atoms): 271 s on 4 vCPUs (AMD EPYC).", "ωB97X-D3(BJ) relaxations of an anion, with its vibrations, and its single points in four functionals and with spin–orbit coupling, in PySCF (8 atoms): 289 s on 4 vCPUs (AMD EPYC)."]}